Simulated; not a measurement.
{"formula": "AgCrSnSe4", "space_group": "Imma", "property": "lattice thermal conductivity", "of": {"temperature_K": 300}, "method": {"name": "the phonons' Boltzmann equation with three-phonon, four-phonon and isotope scattering but none by spins, and wave-like tunnelling between branches, on forces from r²SCAN", "program": "The DFT code, phono3py 4.13 and FourPhonon 1.3, with our own scripts for the force constants", "known_error": "In our test of r²SCAN near 300 K on 44 crystals that are bonded in three dimensions, it lay typically 13% above single crystals' measured values and 50% above polycrystals', and one in ten was off by a factor of 2. None of those was a metal or a magnet, or held hydrogen."}, "notes": ["The crystal is taken as perfectly ordered, and any mixing of its elements on one kind of site, as in a solid solution, would usually lower the conductivity, and greatly if their masses differ widely.", "The conductivity is a mean over directions, for the perfect lattice as it is at 0 K, whether or not that survives to this temperature.", "The forces are those of the antiferromagnetic state that was calculated, at 0 K. Heat that the spins carry is left out, and so is their scattering of phonons. That scattering would lower the lattice's part, above all where the spins are disordered. In our test at 300 K, MnF₂, MnO and MnTe, and NiO and Fe₂O₃ with a U, came out at 0.7 to 1.4 times their measured conductivities, but Cr₂O₃ at 3.4 times.", "The strongest bonds set the cubic forces' share, which says little of a loosely held atom.", "The carriers' medians are weighted by the heat that each mode carries, and that of the free path needn't be the product of the other two. These medians follow whichever modes still carry the heat, so more scattering can raise them.", "Branches are counted from the lowest at each wavevector.", "The phonons' mesh has 630 wavevectors, and a listed mode's share of the heat is that of all its equivalent wavevectors together. The modes nearest Γ also stand for the longer waves that the mesh misses, so their shares, and those of the lowest frequencies, depend on the mesh.", "Tunnelling between branches is in the conductivity, and is left out of the shares of the heat and of the medians.", "An element's sites are numbered in the order in which the structure lists them.", "The heat capacity and the diffusivity too are the vibrations' alone.", "Wavevectors q are in the reciprocal axes of the conventional cell.", "The values leave out spin–orbit coupling.", "The remaining notes are on the crystal's structure and ground state.", "r²SCAN can choose the wrong magnetic order, or give one to a crystal that really has none."], "caution": "Some of these results are doubtful; see the notes after them.", "values": {"conductivity_W_per_m_K": 3.0, "conductivity_by_axis_W_per_m_K": {"a": 3.0, "b": 3.1, "c": 2.9}, "isotopically_pure_conductivity_W_per_m_K": 3.0, "conductivity_in_100_nm_grains_W_per_m_K": 1.7, "conductivity_by_axis_within_one_100_nm_grain_W_per_m_K": {"a": 1.6, "b": 1.9, "c": 1.5}, "frequency_below_which_heat_is_carried_in_100_nm_grains_cm-1": {"50%": 39, "90%": 123}, "percent_of_heat_by_the_lowest_three_branches_in_100_nm_grains": 65, "lattice_thermal_diffusivity_mm2_per_s": 1.8, "isochoric_heat_capacity_MJ_per_m3_K": 1.65, "heat_carriers": {"median_free_path_nm": 83, "median_speed_km_per_s": 1.9, "median_lifetime_ps": 34, "percent_of_heat_capacity_that_carries_half_the_heat": 0.4}, "frequency_below_which_heat_is_carried_cm-1": {"50%": 30, "90%": 88}, "percent_of_heat_by_frequency_cm-1": {"0 to 20": 27, "20 to 40": 44, "40 to 60": 11, "60 to 80": 5, "80 to 100": 5, "100 to 120": 2, "120 to 140": 2, "over 140": 4}, "percent_of_heat_by_branch": {"1": 24, "2": 32, "3": 24, "4": 2, "5": 1, "6": 1, "7 to 42": 16}, "modes_that_carry_the_most_heat": [{"branch": 2, "at": "q = (1/9, 0, 0)", "equivalent_wavevectors": 2, "frequency_cm-1": 11, "speed_km_per_s": 2.3, "lifetime_ps": 360, "percent_of_heat": 3.9}, {"branch": 3, "at": "q = (0, 0, 1/5)", "equivalent_wavevectors": 2, "frequency_cm-1": 23, "speed_km_per_s": 3.8, "lifetime_ps": 83, "percent_of_heat": 3.3}, {"branch": 3, "at": "q = (0, 1/7, 0)", "equivalent_wavevectors": 2, "frequency_cm-1": 26, "speed_km_per_s": 4.2, "lifetime_ps": 64, "percent_of_heat": 3.1}, {"branch": 3, "at": "q = (1/9, 0, 1/5)", "equivalent_wavevectors": 4, "frequency_cm-1": 31, "speed_km_per_s": 3.8, "lifetime_ps": 46, "percent_of_heat": 2.9}, {"branch": 2, "at": "q = (1/9, 1/7, 1/5)", "equivalent_wavevectors": 8, "frequency_cm-1": 22, "speed_km_per_s": 2.2, "lifetime_ps": 77, "percent_of_heat": 2.9}, {"branch": 3, "at": "q = (1/9, 0, 0)", "equivalent_wavevectors": 2, "frequency_cm-1": 19, "speed_km_per_s": 3.8, "lifetime_ps": 97, "percent_of_heat": 2.8}, {"branch": 3, "at": "q = (0, 1/7, 1/5)", "equivalent_wavevectors": 4, "frequency_cm-1": 36, "speed_km_per_s": 4.0, "lifetime_ps": 34, "percent_of_heat": 2.5}, {"branch": 3, "at": "q = (1/9, 1/7, 0)", "equivalent_wavevectors": 4, "frequency_cm-1": 30, "speed_km_per_s": 3.8, "lifetime_ps": 39, "percent_of_heat": 2.5}], "heat_capacity_weighted_anharmonic_linewidth_percent_of_frequency": 1.9, "cubic_forces_at_classical_thermal_displacements_percent_of_harmonic": 19, "four_phonon_percent_of_heat_carrying_phonons_scattering": 9, "tunnelling_percent_of_conductivity": 5}, "structure": {"cell": {"a": 7.699, "b": 7.929, "c": 10.952}, "sites": [["Ag", "4e", 0, 0.25, 0.641], ["Cr", "4c", 0.25, 0.25, 0.25], ["Sn", "4a", 0, 0, 0], ["Se", "8h", 0, 0.0345, 0.2451], ["Se", "8i", 0.2421, 0.25, 0.0158]], "relaxed_in": "r²SCAN", "starting_structure": "a calculated one from the Materials Project"}, "ground_state": {"method": "r²SCAN", "program": "dft", "energy_above_hull_meV_per_atom": 0, "magnetic_order": "antiferromagnetic"}, "notes_on_the_results": {"notes": ["The force constants were fitted to the forces in 50 randomly displaced supercells, without the long-range forces of Born charges, which couldn't be calculated.", "The conductivity would be 9% higher without four-phonon scattering, and unchanged in the relaxation-time approximation.", "Our own correction for the longest sound waves, which phono3py's mesh samples poorly, gives 16% of the conductivity.", "The grains' walls are taken to scatter every phonon. The conductivity in grains includes 0.15 W/(m K) of tunnelling, which was calculated again with the walls' scattering added to the modes' widths. The values by axis within one grain include tunnelling.", "Tunnelling isn't calculated again for the mean values without four-phonon scattering and with one isotope of each element, but is held at 0.15 W/(m K).", "By the fitted force constants, the lowest optical mode at Γ is 55 cm⁻¹, with 60% of its kinetic energy on Sn and 38% on Se (31% on Se2); and the lowest mode of the waves that double the cell, at q = (0, 1/2, 1/2), is 33 cm⁻¹, moving the atoms mostly along a, with 44% of its kinetic energy on Se (24% on Se2 and 20% on Se1), 25% on Ag and 23% on Sn. Under 40 cm⁻¹ the fit can be off by tens of cm⁻¹, and can hide a weak instability. A mode can be low because its atoms are heavy, so these shares needn't show which atom is held most loosely.", "A separate calculation of its harmonic spectrum, by frozen waves, found no imaginary mode at its own wavevectors.", "The remaining notes are on the crystal's structure and ground state.", "The ground state's band edges weren't searched for again with spin–orbit coupling, so its gap with that may be too wide.", "Without a U, the gap in r²SCAN of a compound with moments on an open d shell can be several times too narrow."]}, "run_times": {"this_property": ["Drawing of randomly displaced supercells: 2 s on 4 vCPUs (AMD EPYC).", "r²SCAN single point, 54 runs (spin-polarised): from 1.7 min (84 atoms, 12 k-points) to 7.5 min (140 atoms, 18 k-points) on 16 vCPUs (AMD EPYC), summing to 3.2 h.", "PBEsol+U single point, 6 runs (28 atoms, 3×3×3 k-mesh, spin-polarised): 24 to 37 s each on 4 vCPUs (AMD EPYC), summing to 3.1 min.", "PBEsol+U single point, 2 runs (28 atoms, spin-polarised): 30 s (72 k-points) and 38 s (64 k-points) on 16 vCPUs (AMD EPYC).", "PBEsol+U search for the lowest filling of the orbitals (28 atoms, 4 k-points, spin-polarised, light settings): 33 s on 4 vCPUs (AMD EPYC).", "PBEsol+U relaxation (28 atoms, 36 k-points, spin-polarised, 6 steps): 26 s on 16 vCPUs (AMD EPYC).", "PBEsol+U single point with band energies, 2 runs (28 atoms, 72 k-points, spin-polarised): 35 s (bands at 4 k-points) and 71 s (bands at 72 k-points) on 16 vCPUs (AMD EPYC).", "phono3py and FourPhonon, phonon Boltzmann transport with three-phonon scattering and randomly sampled four-phonon processes, after a fit of force constants to given forces (14 atoms, 630 three-phonon q-points): 4.7 min on 16 vCPUs (AMD EPYC).", "Together these used 54 vCPU-hours."]}}